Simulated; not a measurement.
{"formula": "KF·2H2O", "space_group": "Pmc2_1", "property": "point defect", "of": {"defect": "F vacancy"}, "method": {"name": "DD-RSH-CAM supercell at one k-point, with the atoms held where r²SCAN+rVV10 left them after a search in PBEsol, and corrected for its size", "program": "VASP 6.6.1, with our DFT code for the band gap and the permittivities, and pydefect 0.10.1 for the correction", "known_error": "Seven anion vacancies' levels were 0.2 eV from measured ones on average."}, "notes": ["Charges from +1 to −1 were calculated, in a supercell of 64 atoms whose images lie 9.6 Å apart. There, at one mean-value k-point, away from Γ, VASP relaxed nine defect structures with PBEsol, and then, with r²SCAN+rVV10, the best at each charge that the defect held. A relaxation stops, often at its first step in the second functional, once it is predicted to gain under 4 meV more in the first or 8 meV in the second, and that gain is counted. One that runs out of steps may have up to 50 meV left. The size correction (after Kumagai and Oba) uses a static permittivity of 3.7 to 4.6 by axis.", "Only the nearest neighbours are listed, so longer bonds may be left out.", "In our tests on nine oxides of Zn, Cd or main-group metals, DD-RSH-CAM's gap was always wider than the measured one, by 0.7 eV on average. So this gap may be too wide, and levels may lie nearer one edge or both than is given.", "The remaining notes are on the crystal's structure and ground state.", "The gap in r²SCAN+rVV10 is typically 20 to 30% too narrow, by our tests."], "caution": "Some of these results are doubtful; see the notes after them.", "values": {"host_band_gap_eV": 11.6, "stable_charges": [1, -1], "transition_levels": [{"charges": "+1/-1", "above_valence_band_eV": 9.0, "below_conduction_band_eV": 2.6}]}, "structure": {"cell": {"a": 4.054, "b": 5.099, "c": 8.654}, "sites": [["K", "2a", 0, 0.1093, 0], ["O", "2a", 0, 0.3009, 0.2903], ["O", "2b", 0.5, 0.2068, 0.6048], ["H", "2b", 0.5, 0.2739, 0.7106], ["H", "2b", 0.5, 0.3621, 0.5386], ["H", "4c", 0.1906, 0.4054, 0.3228], ["F", "2b", 0.5, 0.4028, 0.893]], "relaxed_in": "r²SCAN+rVV10", "starting_structure": "a calculated one from the Materials Project"}, "ground_state": {"method": "r²SCAN+rVV10", "program": "our DFT code", "energy_above_hull_meV_per_atom": 0, "magnetic_order": "none"}, "notes_on_the_results": {"notes": ["VASP then ran DD-RSH-CAM on three of the defect's structures and on the perfect cell, with the atoms held. Those are the states that were stable in r²SCAN or might become so, and the hybrid hasn't tested any other charge. The valence-band top is the perfect cell's highest level, moved by r²SCAN's step from its k-point to the true top, and the gap of 11.6 eV is DD-RSH-CAM's by our DFT code. DD-RSH-CAM's share of exact exchange falls from 100% at short range to 52% at long range, which is the inverse of the crystal's electronic permittivity, and is half way between at 0.3 Å.", "As the Fermi level rises through the gap, the defect's charge goes from +1 to −1. (+1/−1) lies 9.00 eV above the valence-band top and 2.60 eV below the conduction-band bottom. It takes more than one electron at once (negative U), and there the charge 0 lies 1.45 eV higher.", "Counting from the valence-band top, the study from r²SCAN+rVV10's energies, in HSE06's gap of 7.3 eV, has (+1/−1) at 5.48 eV. That puts (+1/−1) 1.79 eV below HSE06's conduction-band bottom.", "At a charge of +1, one H atom nearby moves 1.0 Å, and then has 1 O at 1.00 Å, while 4 other H atoms move 0.5 to 0.8 Å. At a charge of −1, one H atom nearby moves 2.0 Å, into the empty site, and then has 1 H at 0.75 Å, while one other H atom moves 1.6 Å.", "At a charge of −1, DD-RSH-CAM leaves a force of 1.8 eV/Å, net of any in the perfect cell, on an atom, so that state might gain up to some tenths of an eV by relaxing."]}, "run_times": {"this_property": ["Our DFT code, r²SCAN DFPT permittivity and Born charges with their ground state (16 atoms, 48 k-points, further k-points of its own for the field's response): 10 s on 16 vCPUs (AMD EPYC).", "Our DFT code, RPA@r²SCAN dielectric matrix at one q-point with its ground state (16 atoms, 4 k-points, 746 empty bands, 150 eV screening cutoff): 22 s on 16 vCPUs (Intel Xeon).", "Our DFT code, DD-RSH-CAM single point (16 atoms, 32 k-points): 36 s on 16 vCPUs (Intel Xeon).", "Our DFT code, r²SCAN single point, 2 runs (16 atoms): 8 s (48 k-points) and 15 s (210 k-points) on 4 vCPUs (AMD EPYC).", "Our DFT code, r²SCAN single point with band energies (16 atoms, 48 k-points, bands at 85 k-points): 7 s on 16 vCPUs (AMD EPYC).", "Our DFT code, r²SCAN single point with band energies, 2 runs (16 atoms, 48 k-points): 8 s (bands at 8 k-points) and 10 s (bands at 16 k-points) on 4 vCPUs (AMD EPYC).", "Our DFT code, HSE06 single point (16 atoms, 32 k-points): 20 s on 16 vCPUs (Intel Xeon).", "Our DFT code, r²SCAN single point with band energies (16 atoms, 108 k-points, bands at 4 k-points): 14 s on 4 vCPUs (Intel Xeon).", "Our DFT code, r²SCAN DFPT Γ-point phonons, permittivity and Born charges with their ground state (16 atoms, 48 k-points, further k-points of its own for the field's response): 39 s on 4 vCPUs (AMD EPYC 9R45).", "pydefect, finite-size charge corrections, 11 runs: 1 to 3 s each on 4 vCPUs (AMD EPYC), summing to 19 s.", "Its runs, timed or not, include those on the perfect crystal, and the semilocal search for the defect's structures."]}}